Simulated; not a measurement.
{"formula": "PbZrO3", "space_group": "Cm", "property": "electric field gradients and quadrupole couplings", "method": {"name": "r²SCAN", "program": "dft", "known_error": "In our tests on 74 crystals, 83 quadrupole couplings of various elements lay typically 10% from the measured ones, and within 25% four times in five, though small ones can be far off."}, "notes": ["The gradients are for atoms at rest. Vzz is the tensor's principal value of largest size. A coupling is the size of eQVzz/h, for the isotope's tabulated quadrupole moment Q (Stone, IAEA, INDC(NDS)-0833, 2021). A site's number counts its element's sites in the structure's order.", "Spin–orbit coupling is left out, which can move the gradients at and beside Pb. In our tests it moved some heavy elements' by next to nothing, and Bi's in Bi₂Se₃ by over half.", "We haven't compared a gradient at Pb1 and Pb2 with measurement, so the known error doesn't cover it.", "The remaining notes are on the crystal's structure and ground state.", "The gap in r²SCAN is typically 20 to 30% too narrow, by our tests.", "With spin–orbit coupling a gap in r²SCAN is usually too narrow, so it needn't be nearer the real one than the gap without."], "structure": {"cell": {"a": 8.392, "b": 8.266, "c": 4.203, "beta": 90.61}, "sites": [["Pb", "2a", 0, 0, 0], ["Pb", "2a", 0.4842, 0, 0.9489], ["Zr", "4b", 0.2134, 0.2504, 0.521], ["O", "2a", 0.1611, 0, 0.5524], ["O", "2a", 0.713, 0, 0.5792], ["O", "4b", 0.1873, 0.233, 0.0392], ["O", "4b", 0.4516, 0.2192, 0.5635]], "relaxed_in": "r²SCAN", "starting_structure": "a calculated one from the Alexandria database"}, "values": {"sites": {"Pb1": {"Vzz_1e21_V_per_m2": -25.5, "asymmetry": 0.15}, "Pb2": {"Vzz_1e21_V_per_m2": 19.6, "asymmetry": 0.69}, "Zr": {"Vzz_1e21_V_per_m2": 3.75, "asymmetry": 0.42, "isotope": "91Zr", "quadrupole_coupling_size_MHz": 16.0, "highest_NQR_line_MHz": 4.63}, "O1": {"Vzz_1e21_V_per_m2": 1.72, "asymmetry": 0.53, "Vzz_axis": "towards a neighbouring Pb", "isotope": "17O", "quadrupole_coupling_size_MHz": 1.06, "highest_NQR_line_MHz": 0.304}, "O2": {"Vzz_1e21_V_per_m2": 2.41, "asymmetry": 0.27, "Vzz_axis": "at 85° to its shortest bond (to Zr)", "isotope": "17O", "quadrupole_coupling_size_MHz": 1.49, "highest_NQR_line_MHz": 0.442}, "O3": {"Vzz_1e21_V_per_m2": 1.93, "asymmetry": 0.61, "Vzz_axis": "at 87° to its shortest bond (to Zr)", "isotope": "17O", "quadrupole_coupling_size_MHz": 1.2, "highest_NQR_line_MHz": 0.338}, "O4": {"Vzz_1e21_V_per_m2": 2.37, "asymmetry": 0.31, "Vzz_axis": "at 86° to its shortest bond (to Zr)", "isotope": "17O", "quadrupole_coupling_size_MHz": 1.47, "highest_NQR_line_MHz": 0.432}}}, "ground_state": {"method": "r²SCAN", "program": "dft", "energy_above_hull_meV_per_atom": 38, "magnetic_order": "none"}, "notes_on_the_results": {"notes": ["By Löwdin's projections, O2's p orbital along the axis of Vzz holds 1.64 electrons, and the two across it 1.68 each on average; O3's p orbital along the axis of Vzz holds 1.65 electrons, and the two across it 1.68 each on average; O4's p orbital along the axis of Vzz holds 1.64 electrons, and the two across it 1.68 each on average. These counts move charge from anions to cations, so they compare only between sites with like neighbours, and to about 0.03 electron. In our tests an imbalance of under 0.2 electron followed the gradient poorly."]}, "run_times": {"this_property": ["r²SCAN single point with electric field gradients (10 atoms, 250 k-points): 22 s on 4 vCPUs (AMD EPYC).", "r²SCAN single point (10 atoms, 250 k-points): 18 s on 4 vCPUs (AMD EPYC).", "Together these used 2.7 vCPU-minutes."]}}